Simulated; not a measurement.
{"formula": "Zr4C2BiS", "space_group": "P-6m2", "property": "relaxed structure and formation energy", "method": {"name": "r²SCAN", "program": "dft", "known_error": "On compounds other than oxides and halides in our tests, it missed measured formation enthalpies by 0.06 eV per atom and volumes by 1.6% on average. Its competing phases and elements may have used any of our builds. Put on one zero, their energies agreed within 0.13 meV per atom in nine of ten, but about one magnetic run in fifty ended in another state."}, "notes": ["A learned potential took the relaxation's first steps, and DFT finished it. No distortion of lower symmetry was looked for, except any that an order of spins or orbitals brings, so the crystal may be unstable against one.", "The values with spin–orbit coupling rest on a further run, with no atom moved. All the others leave it out.", "The hull is built from a list of measured and predicted phases of these elements, in the same method. Most of those were relaxed by a learned potential and then loosely by DFT, which in a few left the potential's cell as it was.", "In our tests the cohesive energies of 22 transition metals missed by 0.4 eV per atom on average, and a compound carries its elements' errors in proportion.", "Without spin–orbit coupling, which lowers free atoms of Tl, Pb, Bi and Po, the cohesive energy is too high.", "The states at the Fermi level are averaged over about 0.1 eV.", "A label such as Zr1 counts that element's sites, in the structure's order.", "Our list of phases has no other structure of this formula, so none was compared."], "structure": {"cell": {"a": 3.442, "c": 13.352}, "sites": [["Zr", "2g", 0, 0, 0.364], ["Zr", "2h", "1/3", "2/3", 0.1815], ["C", "2i", "2/3", "1/3", 0.272], ["Bi", "1a", 0, 0, 0], ["S", "1d", "1/3", "2/3", 0.5]], "relaxed_in": "r²SCAN", "before_relaxation": {"source": "a calculated one from the Open Quantum Materials Database", "space_group": "P-6m2", "cell": {"a": 3.438, "c": 13.501}, "sites": [["Zr", "2g", 0, 0, 0.3649], ["Zr", "2h", "1/3", "2/3", 0.1829], ["C", "2i", "2/3", "1/3", 0.2722], ["Bi", "1a", 0, 0, 0], ["S", "1d", "1/3", "2/3", 0.5]]}}, "values": {"formation_energy_eV_per_atom": -1.153, "energy_above_hull_meV_per_atom": 3, "cohesive_energy_eV_per_atom": 6.56, "band_gap_eV": 0.0, "states_at_fermi_level_per_eV_per_atom": 0.31, "unenhanced_sommerfeld_coefficient_mJ_per_K2_per_mol_of_atoms": 0.72, "density_g_per_cm3": 7.64, "volume_Å3_per_atom": 17.12, "magnetic_order": "none", "formation_energy_with_spin_orbit_eV_per_atom": -1.145, "band_gap_with_spin_orbit_eV": 0.0, "states_at_fermi_level_with_spin_orbit_per_eV_per_atom": 0.31, "dimensions_of_bonding": 3, "is_polar": false, "nearest_neighbours_Å": {"Zr–C": 2.33, "Zr–S": 2.69, "Zr–Bi": 3.13}, "neighbours": {"Zr1": "3 C at 2.34 Å, 3 S at 2.69 Å and 10 Zr (3 at 3.14, 6 at 3.44 and 1 at 3.63 Å) [ZrC₃S₃ octahedron, angles 79 to 95°]", "Zr2": "3 C at 2.33 Å, 3 Bi at 3.13 Å and 9 Zr (3 at 3.14 and 6 at 3.44 Å)", "C": "6 Zr (3 at 2.33 and 3 at 2.34 Å)", "Bi": "6 Zr at 3.13 Å and 6 Bi at 3.44 Å [anticuboctahedron]", "S": "6 Zr at 2.69 Å"}, "lowest_mixture_of_other_formulas": [{"formula": "Zr2CS", "space_group": "P6_3/mmc", "share_of_atoms": 0.5, "formation_energy_eV_per_atom": -1.552, "structure_is_from": "the Materials Project"}, {"formula": "Zr3C2Bi", "space_group": "P6_3/mmc", "share_of_atoms": 0.375, "formation_energy_eV_per_atom": -0.856, "structure_is_from": "OQMD"}, {"formula": "ZrBi", "space_group": "Cmcm", "share_of_atoms": 0.125, "formation_energy_eV_per_atom": -0.477, "structure_is_from": "the Materials Project"}], "energy_above_that_mixture_meV_per_atom": 3}, "notes_on_the_results": {"notes": ["Through its 3 C and 3 S, Zr1 shares a face with 1 Zr, edges with 9 Zr, and corners with 9 Zr (Zr–C/S–Zr 137 to 180°). Through its 3 C, Zr2 shares edges with 3 Zr, and corners with 9 Zr (Zr–C–Zr 95 to 180°). That count leaves out Bi.", "The formation energy is relative to ω-Zr (lower in r²SCAN than its usual form), graphite, rhombohedral Bi and orthorhombic S₈.", "The relaxed crystal is itself among the listed phases, one from OQMD.", "No lower state came from starting with parallel spins."]}, "run_times": {"relaxation_and_ground_state": ["The learned potential PET-MAD, first guess at the structure, which DFT may not use (8 atoms): 10 s on 4 vCPUs (Intel Xeon).", "r²SCAN single point, 5 runs (8 atoms): from 10 s (300 k-points, light settings) to 19 s (784 k-points) on 4 vCPUs (AMD EPYC), summing to 67 s.", "r²SCAN relaxation (8 atoms, 363 k-points, 7 steps): 21 s on 4 vCPUs (AMD EPYC).", "r²SCAN relaxation (8 atoms, 784 k-points, 5 steps): 11 s on 16 vCPUs (AMD EPYC).", "r²SCAN single point with band energies (8 atoms, 432 k-points, bands at 144 k-points): 18 s on 4 vCPUs (AMD EPYC).", "r²SCAN single point with density of states (8 atoms, 243 k-points, 1,944-point k-mesh for the density of states): 20 s on 4 vCPUs (AMD EPYC).", "r²SCAN+SOC single point with density of states (8 atoms, 243 k-points, 1,944-point k-mesh for the density of states): 17 s on 16 vCPUs (AMD EPYC).", "Together these used 17 vCPU-minutes."]}}